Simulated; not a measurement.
{"formula": "CeUZn2Sb2O2", "space_group": "P4mm", "property": "band gap", "method": {"name": "HSE06, without phonons or spin–orbit coupling", "program": "dft", "known_error": "We have no test on such magnets, and in our tests on four magnetic dioxides of actinides HSE06 missed the measured gap by 0.3 eV on average."}, "notes": ["The least direct gap is taken within one spin.", "HSE06 with spin–orbit coupling isn't set up here for magnets.", "Spin–orbit coupling, which is left out, splits a partly filled f shell, and may change this gap markedly.", "The remaining notes are on the crystal's structure and ground state.", "r²SCAN leaves the 4f electron of trivalent Ce at the Fermi level, which can make an insulator a metal. A partly filled 4f shell has several states in r²SCAN, and a calculation can end in one that is up to 0.1 eV per atom above the lowest.", "A partly filled 5f shell has several states in r²SCAN, and a calculation can end in one that is up to 0.1 eV per atom above the lowest, with another gap and another ranking of the magnetic orders. In our tests, r²SCAN's volumes for metals with moments on uranium ran from 4% too small to 7% too large.", "DFT can miss strong correlation in the 5f bands of uranium, so the real states at the Fermi level may be quite different.", "r²SCAN can give a metal moments that are too large, or that the real one lacks, and can choose the wrong order."], "caution": "The crystal's structure or ground state is in some doubt; see the notes after the results.", "structure": {"cell": {"a": 4.15, "c": 9.578}, "sites": [["Ce", "1a", 0, 0, 0], ["U", "1b", 0.5, 0.5, 0.2446], ["Zn", "2c", 0.5, 0, 0.6232], ["Sb", "1a", 0, 0, 0.4418], ["Sb", "1b", 0.5, 0.5, 0.8066], ["O", "2c", 0.5, 0, 0.1275]], "relaxed_in": "r²SCAN", "starting_structure": "a calculated one from the Open Quantum Materials Database"}, "values": {"band_gap_eV": 0.32, "gap_type": "between opposite spins", "valence_top_at": "A", "conduction_bottom_at": "Γ", "least_direct_gap_eV": 0.74, "least_direct_gap_at": "Γ", "band_gap_with_spin_orbit_eV": null}, "ground_state": {"method": "r²SCAN", "program": "dft", "energy_above_hull_meV_per_atom": 50, "band_gap_eV": 0.0, "band_gap_with_spin_orbit_eV": 0.0, "magnetic_order": "ferromagnetic", "kind_of_order_is_decided_in_this_method": false}, "notes_on_the_results": {"notes": ["The valence top is in the majority spin, and the conduction bottom in the other.", "The remaining notes are on the crystal's structure and ground state.", "The ground state's moments on uranium are the spins alone, without the orbital moments that spin–orbit coupling brings. The real moments on uranium, and their order, may be quite different, and in many such metals they vanish.", "The magnetic order is undecided, since an order that lay near or below parallel spins in rougher runs has no final run on this structure.", "A distortion to a lower symmetry strains the crystal by up to 0.5% and shifts atoms by up to 0.04 Å, which is averaged out in the structure that is given.", "The ground state's bands, in r²SCAN, touch or overlap only slightly, and that functional can close a real gap.", "Spin–orbit coupling takes the ground state's density of states at the Fermi level from 0.07 to 0.09 per eV per atom."]}, "run_times": {"this_property": ["HSE06 single point with band energies, 3 runs (8 atoms, 96 k-points, spin-polarised): from 6.5 min to 39 min (both of those: bands at 7 k-points) on 16 vCPUs, summing to 73 min.", "PBEsol+U single point, 2 runs (8 atoms, 18 k-points, spin-polarised): 18 s to 1.8 min each on 4 vCPUs (Intel Xeon).", "PBEsol+U search for the lowest filling of the orbitals (8 atoms, 18 k-points, spin-polarised, light settings): 1.9 min on 4 vCPUs (Intel Xeon).", "Together these used 20 vCPU-hours."]}}